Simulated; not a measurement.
{"formula": "Rb2AgI3", "space_group": "Pnma", "property": "refractive index and optical absorption", "method": {"name": "r²SCAN+rVV10 by independent particles, moved to HSE06's gap, without excitons, local fields, phonons or spin–orbit coupling", "program": "dft", "known_error": "In our tests on 54 crystals with direct gaps over 1.2 eV, it missed the refractive index measured below the gap by 3% on average, while Abbe numbers were about a quarter too high, and absorption near the edge was often only half the measured."}, "notes": ["The onsets share the error of HSE06's gap. In our tests on 80 compounds of Cu or Ag, HSE06 missed the measured gap by 0.35 eV on average, and was usually too narrow.", "The remaining notes are on the crystal's structure and ground state.", "r²SCAN+rVV10 puts Cu's and Ag's filled d levels too high, so such a compound's gap is typically 1 to 2 eV too narrow, and can close.", "With spin–orbit coupling a gap in r²SCAN+rVV10 is usually too narrow, so it needn't be nearer the real one than the gap without."], "caution": "Some of these results are doubtful; see the notes after them.", "values": {"refractive_index_at_long_wavelengths": 1.88, "electronic_permittivity": 3.52, "refractive_index_at_589_nm": 1.93, "refractive_index_at_589_nm_by_polarisation": {"along a": 1.93, "along b": 1.95, "along c": 1.93}, "birefringence_at_long_wavelengths": 0.014, "birefringence_at_589_nm": 0.02, "abbe_number": 21, "onset_of_direct_absorption_at_1_per_μm_eV": 3.79, "onset_above_band_gap_eV": 0.05, "onset_of_direct_absorption_at_10_per_μm_eV": 4.42, "direct_absorption_at_589_nm_per_μm": 0, "efficiency_of_an_ideal_solar_cell_0.5_μm_thick_by_direct_absorption_percent": 0.3}, "structure": {"cell": {"a": 10.134, "b": 4.869, "c": 19.846}, "sites": [["Rb", "4c", 0.0755, 0.25, 0.2104], ["Rb", "4c", 0.2541, 0.25, 0.9585], ["Ag", "4c", 0.1362, 0.25, 0.6365], ["I", "4c", 0.1925, 0.25, 0.7771], ["I", "4c", 0.3847, 0.25, 0.5706], ["I", "4c", 0.498, 0.25, 0.1016]], "relaxed_in": "r²SCAN+rVV10", "starting_structure": "a measured one from the Crystallography Open Database"}, "ground_state": {"method": "r²SCAN+rVV10", "program": "dft", "energy_above_hull_meV_per_atom": 0, "magnetic_order": "none"}, "notes_on_the_results": {"notes": ["Every transition is moved up by 0.62 eV, which makes the least direct gap 3.75 eV, as in HSE06. That is also its band gap, to within 0.02 eV.", "The transition across r²SCAN+rVV10's least direct gap, at Γ, is allowed: its Kane energy 2|p|²/m is 2.69 eV, as a mean over polarisations (4.3 along a, 0.00 along b and 3.7 along c). That is summed over the 2 transitions within about 0.03 eV of the lowest. Another strong transition lies only 0.05 eV higher, and isn't counted.", "The polarisations' onsets lie close together: their spread, from where one reaches 1 per μm to where all do, is 0.03 eV.", "Up to 11 eV, the mean ε₂, smoothed by 0.1 eV, has a peak of 5.8 at 7.9 eV.", "Spin–orbit coupling, which is left out, narrows the least direct gap by 0.28 eV, and may move the onsets by as much.", "The remaining notes are on the crystal's structure and ground state.", "The ground state's band edges weren't searched for again with spin–orbit coupling, so its gap with that may be too wide."]}, "run_times": {"this_property": ["HSE06 single point with band energies (24 atoms, 8 k-points, bands at 5 k-points): 34 s on 32 vCPUs (AMD EPYC).", "r²SCAN+rVV10 single point with independent-particle optics (24 atoms, 16 k-points, 8-point k-mesh for the optics, 338 bands, k·p interpolation between the k-points): 3.8 min on 4 vCPUs (Intel Xeon).", "r²SCAN+rVV10 single point with independent-particle optics (24 atoms, 16 k-points, 1 k-point for the optics, 63 empty bands): 1.8 min on 4 vCPUs (Intel Xeon).", "Together these used 40 vCPU-minutes."]}}